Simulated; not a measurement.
{"formula": "SrCaCuF6", "space_group": "C2/c", "property": "a calculation that gave no result", "of": {"calculation": "magnetocrystalline anisotropy", "settings": {"functional": "r2SCAN", "self-consistent": false}}, "method": {"name": "magnetocrystalline anisotropy, for the crystal as relaxed in r²SCAN+U (U = 3 eV on Cu)", "program": "dft"}, "notes": ["The remaining notes are on the crystal's structure and ground state.", "In our tests on five chlorides and bromides, the gap in r²SCAN with a U was up to 1.5 eV too narrow. We have tested no fluoride, whose gap may be several eV too narrow.", "r²SCAN+U can choose the wrong magnetic order, or give one to a crystal that really has none.", "With a U, an order of the d orbitals can distort a crystal far more than it really does."], "caution": "The crystal's structure or ground state is in some doubt; see the notes after the results.", "structure": {"cell": {"a": 5.478, "b": 9.878, "c": 10.265, "beta": 91.49}, "sites": [["Sr", "4a", 0, 0, 0], ["Ca", "4e", 0, 0.3345, 0.25], ["Cu", "4e", 0, 0.6633, 0.25], ["F", "8f", 0.1464, 0.4925, 0.6371], ["F", "8f", 0.1518, 0.1845, 0.6349], ["F", "8f", 0.2055, 0.1659, 0.1468]], "relaxed_in": "r²SCAN+U (U = 3 eV on Cu)", "starting_structure": "a calculated one from the Alexandria database"}, "ground_state": {"method": "r²SCAN+U", "program": "dft", "energy_above_hull_meV_per_atom": 96, "magnetic_order": "ferromagnetic", "kind_of_order_is_decided_in_this_method": false}, "notes_on_the_results": {"notes": ["The anisotropy is not settled, since second variation couldn't be solved, and self-consistent runs alone aren't made for an order of so low a symmetry. The finest k-mesh has 45 points, with a smearing of 0.05 eV.", "The remaining notes are on the crystal's structure and ground state.", "The crystal's relaxation began in space group P-31c with 18 atoms in the primitive cell, and didn't keep that symmetry.", "The magnetic order is undecided, since the lowest states are too close to rank with confidence.", "The gap depends on the order: in r²SCAN+U and on the same k-points, another state, with opposed spins and no net moment, has a gap that is 0.09 eV wider."]}, "run_times": {"this_calculation": ["r²SCAN single point with force-theorem magnetic anisotropy, stopped by an error (18 atoms, 45 k-points, spin-polarised): 28 s on 16 vCPUs (AMD EPYC).", "r²SCAN single point (18 atoms, 45 k-points, spin-polarised): 43 s on 4 vCPUs (AMD EPYC).", "pymatgen, Ewald sums of magnetic dipoles: 2 s on 4 vCPUs (AMD EPYC).", "Together these used 10 vCPU-minutes."]}}